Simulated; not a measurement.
{"material": "amorphous SiO₂/largely crystalline HfO₂ with an oxide layer of 50% W and 50% Zr, at 10.9×10¹⁴ cations/cm²", "family": "thinner and thicker dipole layers between amorphous silica and largely crystalline hafnia", "design": {"dopant": "Zr", "codopant": "W", "share": 50, "cations": 12}, "added_cations_1e14_per_cm2": {"W": 5.44, "Zr": 5.44}, "method": "Learned potentials made this structure. NEP89 quenched the two films, and PET-MAD relaxed them, and then, with every mass set to 25 u, melted the middle of the stack at 5000 K, held it at 3200 K for 4.5 ps, cooled it to 1400 K in 9 ps and then to 100 K, and relaxed it. r²SCAN at 500 eV (PAW, Γ point, dipole correction) then relaxed it for up to 12 steps, towards 0.12 eV/Å. Atoms tagged 0 stayed where the potentials put them, and those tagged 2 moved as one body. The undoped stacks' and crystalline oxides' values were calculated beforehand in the DFT code, with the same PAW files. A threshold shift is the vacuum step of a blank, which is the same stack with a layer of HfO₂, less this stack's. The blank's layer has as many cations as this one. What HSE06 adds to the blank is taken from a blank with eight. No cell was tested for whether bonds still join the silica to the hafnia.", "check_against_measurements": "At this dose the method failed its check. With La, Al and Y, mean shifts from the blank were 0.37 V off, where predicting no shift gives 0.29, though the three came out in the measured order. From the stack with no layer, which wasn't the check's zero, they were 0.20 V off. The measured values were interpolated or scaled from other doses, and the other elements and quantities are unchecked at this one. No measured shift was compared for W. No measured shift was compared for Zr.", "limits": "There is no silicon channel, gate metal or fixed charge, and the layer was put at the interface by hand. The potentials have no explicit long-range electrostatics. PET-MAD's energies favour large dipoles more than r²SCAN's do, so it probably exaggerates differences between layers. The slab's free faces can set its gap. The melt's height is fixed by an assumed volume for each oxide, which the added thickness mostly repeats.", "note": "This is one small glass. Its step scatters from glass to glass by 0.6 to 1.2 V, depending on the layer, so only the mean of many is a prediction. A state's shares are as the DFT code divides it among the atoms, and another division would give other shares.", "zero_of_the_shifts": "The blank only adds HfO₂ to HfO₂, which should shift nothing, yet its vacuum step lies 0.41 ± 0.05 V from that of the stack with no layer, for an unknown cause. So the zero of these shifts is unsure by about that much, and those from the blank were mostly more negative than the measured ones. This layer's mean shift is negative from the blank and positive from the stack with no layer, so the calculation doesn't show which way it moves a threshold.", "threshold_shift_of_all_cells_V": {"mean": -0.16, "standard_error": 0.068, "cells": 128, "mean_from_the_stack_with_no_layer": 0.25}, "r2SCAN": {"vacuum_step_hafnia_less_silica_eV": -1.646, "slab_gap_eV": 2.814, "highest_filled_state_shares": {"O": 0.95, "Si": 0.0, "Hf": 0.04, "Zr": 0.0, "W": 0.0}, "lowest_empty_state_shares": {"O": 0.37, "Si": 0.0, "Hf": 0.05, "Zr": 0.01, "W": 0.56}, "threshold_shift_V": -0.298, "largest_force_left_eV_per_angstrom": 0.115, "dopants": {"W": {"effective_coordination_number": 4.4, "oxygen_bond_angstrom": 1.824, "share_of_its_oxygens_on_Si": 0.0, "share_of_its_oxygens_on_Hf": 0.43}, "Zr": {"effective_coordination_number": 4.87, "oxygen_bond_angstrom": 2.068, "share_of_its_oxygens_on_Si": 0.23, "share_of_its_oxygens_on_Hf": 0.23}}, "Si_O_Si_bridges": 45, "oxygens_on_one_Si": 6, "O_O_bonds": 0}, "structure_from_the_learned_potentials": {"cell_angstrom": [10.5, 10.5, 32.0], "elements": "O O O O O Si Si O O O O O O O Si O O Si O O O Si Si Si Si O O Si O O O Si O Si O O O O O O O Si O O O Si O Si O O Si Si O O Si O Si O O Si Si O O O Si O Si O O Si O Si Hf Hf Hf Hf Hf O O O O Hf O O Hf O Hf Hf Hf O O O O Hf O Hf O O O O O O O O O O O O O O O Hf Hf O Hf O Hf O O O Hf O Hf O O O O Hf O Hf O Hf Hf Hf O O O O O O O O O Hf O O O Zr O O O O O Zr O W W O O O O O Zr O O O O O O O W W W Zr O O W O Zr O O O Zr O O O", "tags": "111011110011111000011110100010110000011011011000010000010010110001100001212121212122212122111222111222212211211212212212111122111111212212212211111111111111111111111111111111111111111111", "positions_angstrom": [[3.386, 8.455, 12.846], [2.629, 7.516, 10.501], [2.123, 4.663, 10.235], [6.349, 4.383, 5.922], [6.962, 8.923, 9.514], [3.436, 7.141, 11.844], [2.02, 4.574, 11.863], [4.942, 6.622, 11.574], [3.03, 7.819, 6.274], [0.044, 4.913, 8.652], [10.431, 0.363, 10.006], [8.49, 3.035, 12.411], [10.469, 2.217, 13.957], [6.963, 4.816, 11.362], [3.77, 10.026, 13.405], [4.617, 9.996, 6.442], [5.6, 1.878, 5.928], [1.66, 4.864, 8.708], [2.139, 3.711, 7.676], [2.517, 5.986, 12.516], [7.519, 7.318, 11.513], [7.747, 3.442, 11.016], [2.47, 8.815, 9.566], [7.954, 4.515, 6.186], [6.41, 6.268, 10.973], [3.749, 8.804, 8.623], [10.024, 2.492, 7.608], [2.183, 3.877, 6.055], [6.614, 2.581, 10.23], [4.959, 3.397, 8.001], [8.493, 1.649, 17.13], [9.833, 3.511, 13.234], [3.728, 3.622, 5.625], [8.817, 10.15, 6.322], [9.662, 0.844, 5.59], [1.021, 2.878, 5.46], [1.15, 9.013, 8.62], [6.995, 1.317, 14.718], [6.351, 6.39, 9.357], [2.187, 6.271, 8.113], [0.51, 4.246, 12.35], [3.233, 2.084, 11.542], [5.723, 0.973, 8.4], [9.424, 8.544, 10.138], [2.377, 10.055, 10.582], [6.803, 7.678, 8.473], [1.872, 5.429, 5.647], [10.202, 9.527, 9.104], [5.679, 7.827, 7.304], [3.684, 0.867, 12.511], [5.149, 3.364, 6.373], [10.038, 2.383, 5.98], [9.385, 9.998, 7.823], [8.171, 4.303, 7.801], [5.798, 0.552, 6.818], [4.098, 2.146, 10.187], [9.48, 3.697, 8.549], [8.848, 3.365, 5.44], [1.662, 1.91, 11.158], [4.233, 8.568, 7.109], [7.948, 8.723, 10.822], [9.036, 3.37, 10.038], [7.244, 10.468, 6.439], [8.555, 5.945, 5.669], [9.135, 7.288, 6.389], [3.18, 3.51, 12.314], [5.365, 2.328, 9.21], [8.223, 7.359, 7.748], [0.26, 7.228, 6.566], [1.817, 6.752, 6.602], [8.934, 8.699, 5.587], [1.084, 0.409, 11.125], [0.977, 1.343, 26.124], [4.857, 4.683, 22.468], [3.571, 3.093, 25.039], [10.48, 8.613, 22.439], [8.82, 6.593, 25.016], [3.592, 4.634, 20.808], [2.455, 4.842, 24.744], [6.597, 8.716, 21.35], [7.7, 4.844, 24.731], [4.575, 0.752, 18.984], [4.942, 3.097, 26.513], [7.384, 10.087, 26.549], [6.236, 1.341, 26.135], [1.121, 10.294, 22.482], [3.572, 6.595, 25.036], [6.808, 2.822, 20.381], [8.818, 10.093, 25.015], [2.128, 3.09, 26.56], [0.648, 10.381, 12.566], [0.939, 6.963, 14.812], [8.923, 6.554, 22.858], [6.237, 4.843, 26.133], [10.186, 3.092, 26.491], [0.981, 4.84, 26.126], [6.32, 3.479, 22.113], [4.53, 8.602, 16.243], [0.962, 4.672, 20.532], [4.981, 1.349, 24.554], [4.982, 8.343, 24.552], [7.385, 6.593, 26.547], [2.127, 6.593, 26.553], [3.598, 1.44, 20.702], [7.701, 8.342, 24.728], [10.229, 1.346, 24.534], [3.575, 3.044, 22.984], [8.2, 1.594, 21.371], [10.229, 8.347, 24.536], [6.222, 0.784, 20.158], [6.464, 5.064, 19.799], [6.238, 8.34, 26.131], [7.641, 6.827, 20.978], [7.385, 3.094, 26.549], [0.98, 8.344, 26.124], [3.669, 6.485, 22.877], [3.57, 10.096, 25.036], [4.941, 10.096, 26.508], [9.004, 10.097, 22.837], [2.126, 10.094, 26.557], [2.653, 6.535, 20.87], [1.014, 6.818, 22.142], [2.818, 1.164, 22.47], [9.521, 3.272, 22.815], [10.188, 6.594, 26.49], [4.941, 6.594, 26.512], [1.301, 2.276, 21.566], [4.909, 8.243, 22.41], [9.015, 7.057, 16.484], [2.477, 3.041, 19.951], [9.088, 5.286, 20.689], [10.259, 5.113, 22.407], [8.818, 3.094, 25.016], [10.062, 1.38, 22.219], [2.453, 1.345, 24.741], [10.229, 4.841, 24.538], [9.16, 8.345, 20.962], [2.456, 8.347, 24.743], [4.979, 4.848, 24.553], [3.531, 8.245, 21.07], [10.185, 10.099, 26.49], [7.7, 1.342, 24.738], [5.157, 2.904, 19.113], [7.946, 10.165, 20.762], [2.75, 1.579, 18.379], [2.919, 4.022, 18.12], [5.664, 0.855, 17.233], [10.333, 5.644, 15.707], [4.415, 6.667, 14.572], [7.804, 9.829, 11.984], [9.384, 4.606, 14.359], [10.084, 5.278, 17.909], [3.9, 10.04, 22.96], [2.656, 7.853, 15.123], [1.103, 4.068, 16.128], [2.103, 2.714, 16.858], [2.906, 7.954, 18.111], [6.98, 7.793, 14.37], [1.979, 8.882, 16.866], [10.079, 0.45, 20.242], [8.49, 3.266, 19.206], [3.303, 2.41, 15.697], [9.941, 0.646, 18.273], [7.809, 7.385, 18.948], [5.958, 6.179, 16.889], [0.54, 2.783, 18.868], [2.949, 6.625, 16.803], [6.07, 6.398, 22.169], [7.095, 8.936, 16.558], [9.219, 10.048, 14.688], [8.436, 8.388, 17.582], [5.677, 7.398, 15.598], [6.861, 1.88, 16.401], [0.442, 0.401, 14.486], [5.293, 9.881, 13.866], [8.16, 10.046, 18.764], [9.974, 4.27, 19.306], [4.005, 6.548, 19.087], [7.351, 9.805, 13.916], [10.061, 9.306, 17.465], [1.616, 7.54, 19.309], [0.822, 1.3, 16.585], [5.066, 4.907, 18.423], [3.959, 9.362, 18.709], [6.332, 3.535, 16.64], [2.556, 9.99, 14.53]]}, "structure_after_r2SCAN": {"cell_angstrom": [10.5, 10.5, 32.0], "elements": "O O O O O Si Si O O O O O O O Si O O Si O O O Si Si Si Si O O Si O O O Si O Si O O O O O O O Si O O O Si O Si O O Si Si O O Si O Si O O Si Si O O O Si O Si O O Si O Si Hf Hf Hf Hf Hf O O O O Hf O O Hf O Hf Hf Hf O O O O Hf O Hf O O O O O O O O O O O O O O O Hf Hf O Hf O Hf O O O Hf O Hf O O O O Hf O Hf O Hf Hf Hf O O O O O O O O O Hf O O O Zr O O O O O Zr O W W O O O O O Zr O O O O O O O W W W Zr O O W O Zr O O O Zr O O O", "tags": "111011110011111000011110100010110000011011011000010000010010110001100001212121212122212122111222111222212211211212212212111122111111212212212211111111111111111111111111111111111111111111", "positions_angstrom": [[3.46, 8.452, 12.829], [2.629, 7.53, 10.504], [2.133, 4.664, 10.232], [6.349, 4.383, 5.922], [6.959, 8.928, 9.507], [3.461, 7.142, 11.824], [2.034, 4.584, 11.86], [4.952, 6.595, 11.546], [3.03, 7.819, 6.274], [0.044, 4.913, 8.652], [10.432, 0.355, 10.017], [8.522, 3.046, 12.417], [10.508, 2.217, 13.961], [7.002, 4.82, 11.359], [3.817, 10.029, 13.396], [4.617, 9.996, 6.442], [5.6, 1.878, 5.928], [1.66, 4.864, 8.708], [2.139, 3.711, 7.676], [2.544, 5.994, 12.506], [7.512, 7.334, 11.502], [7.771, 3.438, 11.019], [2.469, 8.822, 9.56], [7.954, 4.515, 6.186], [6.428, 6.26, 10.962], [3.749, 8.804, 8.623], [10.024, 2.492, 7.608], [2.183, 3.877, 6.055], [6.628, 2.59, 10.227], [4.959, 3.397, 8.001], [8.621, 1.681, 17.052], [9.865, 3.512, 13.245], [3.728, 3.622, 5.625], [8.817, 10.15, 6.322], [9.662, 0.844, 5.59], [1.021, 2.878, 5.46], [1.15, 9.013, 8.62], [7.073, 1.355, 14.664], [6.362, 6.385, 9.349], [2.187, 6.271, 8.113], [0.528, 4.262, 12.357], [3.242, 2.094, 11.542], [5.723, 0.973, 8.4], [9.431, 8.527, 10.125], [2.396, 10.071, 10.564], [6.803, 7.678, 8.473], [1.872, 5.429, 5.647], [10.202, 9.527, 9.104], [5.679, 7.827, 7.304], [3.688, 0.875, 12.512], [5.149, 3.364, 6.373], [10.038, 2.383, 5.98], [9.385, 9.998, 7.823], [8.171, 4.303, 7.801], [5.798, 0.552, 6.818], [4.122, 2.16, 10.201], [9.48, 3.697, 8.549], [8.848, 3.365, 5.44], [1.676, 1.918, 11.139], [4.233, 8.568, 7.109], [7.958, 8.726, 10.803], [9.053, 3.348, 10.037], [7.244, 10.468, 6.439], [8.555, 5.945, 5.669], [9.135, 7.288, 6.389], [3.18, 3.512, 12.324], [5.378, 2.333, 9.208], [8.223, 7.359, 7.748], [0.26, 7.228, 6.566], [1.817, 6.752, 6.602], [8.934, 8.699, 5.587], [1.103, 0.416, 11.116], [1.17, 1.295, 26.09], [5.004, 4.641, 22.436], [3.765, 3.045, 25.005], [10.636, 8.555, 22.395], [9.013, 6.545, 24.982], [3.744, 4.593, 20.775], [2.649, 4.794, 24.71], [6.773, 8.676, 21.335], [7.894, 4.796, 24.697], [4.722, 0.714, 18.934], [5.136, 3.049, 26.479], [7.578, 10.039, 26.515], [6.43, 1.293, 26.101], [1.287, 10.24, 22.436], [3.766, 6.547, 25.002], [6.969, 2.734, 20.357], [9.011, 10.045, 24.981], [2.322, 3.043, 26.526], [0.702, 10.389, 12.567], [1.044, 6.941, 14.785], [9.112, 6.529, 22.826], [6.43, 4.795, 26.099], [10.38, 3.045, 26.457], [1.175, 4.792, 26.092], [6.477, 3.468, 22.044], [4.663, 8.564, 16.18], [1.112, 4.62, 20.478], [5.175, 1.301, 24.52], [5.176, 8.295, 24.518], [7.579, 6.545, 26.513], [2.321, 6.545, 26.519], [3.766, 1.4, 20.662], [7.895, 8.294, 24.694], [10.422, 1.298, 24.5], [3.76, 2.992, 22.95], [8.321, 1.524, 21.385], [10.423, 8.299, 24.502], [6.361, 0.72, 20.112], [6.669, 5.053, 19.702], [6.432, 8.292, 26.097], [7.791, 6.79, 20.888], [7.578, 3.046, 26.515], [1.174, 8.296, 26.09], [3.839, 6.441, 22.841], [3.764, 10.048, 25.002], [5.134, 10.048, 26.474], [9.184, 10.042, 22.802], [2.32, 10.046, 26.523], [2.832, 6.498, 20.832], [1.187, 6.765, 22.096], [2.984, 1.107, 22.428], [9.703, 3.23, 22.765], [10.381, 6.546, 26.456], [5.134, 6.547, 26.478], [1.48, 2.233, 21.533], [5.092, 8.199, 22.376], [9.17, 7.088, 16.461], [2.646, 2.996, 19.914], [9.252, 5.265, 20.646], [10.422, 5.085, 22.368], [9.012, 3.046, 24.982], [10.225, 1.334, 22.171], [2.647, 1.297, 24.707], [10.423, 4.793, 24.504], [9.334, 8.31, 20.903], [2.65, 8.299, 24.709], [5.173, 4.8, 24.519], [3.74, 8.185, 21.015], [10.378, 10.051, 26.456], [7.894, 1.294, 24.704], [5.323, 2.87, 19.08], [8.103, 10.12, 20.722], [2.912, 1.558, 18.333], [3.066, 3.992, 18.074], [5.816, 0.84, 17.185], [10.437, 5.632, 15.696], [4.533, 6.622, 14.503], [7.84, 9.85, 11.951], [9.426, 4.601, 14.386], [10.169, 5.244, 17.87], [4.077, 9.99, 22.918], [2.762, 7.803, 15.086], [1.229, 4.06, 16.081], [2.254, 2.729, 16.816], [3.066, 7.903, 18.073], [7.074, 7.822, 14.302], [2.12, 8.83, 16.848], [10.226, 0.462, 20.202], [8.669, 3.184, 19.214], [3.448, 2.446, 15.643], [10.079, 0.69, 18.226], [7.908, 7.44, 18.893], [6.12, 6.163, 16.824], [0.708, 2.766, 18.797], [3.064, 6.581, 16.738], [6.227, 6.348, 22.088], [7.233, 8.966, 16.493], [9.279, 10.051, 14.65], [8.566, 8.433, 17.522], [5.791, 7.357, 15.522], [6.976, 1.902, 16.355], [0.508, 0.4, 14.485], [5.348, 9.91, 13.83], [8.317, 10.077, 18.72], [10.129, 4.229, 19.273], [4.164, 6.495, 19.008], [7.414, 9.835, 13.886], [10.18, 9.38, 17.361], [1.784, 7.51, 19.287], [0.971, 1.305, 16.546], [5.279, 4.863, 18.349], [4.108, 9.325, 18.664], [6.41, 3.547, 16.624], [2.618, 9.959, 14.53]]}, "run_times": ["melt and quench of 2 cells with the learned potential PET-MAD, 64 runs (186 atoms): 4,592 to 6,851 s each on 4 vCPUs (AMD EPYC).", "r²SCAN relaxation, 128 runs (186 atoms): 148 to 1,033 s each on 16 vCPUs (AMD EPYC, Intel Xeon).", "HSE06 single point, 4 runs (186 atoms): 611 to 1,264 s each on 16 vCPUs (AMD EPYC, Intel Xeon)."]}